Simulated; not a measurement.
{"formula": "Pb(AsF6)2", "space_group": "P-4m2", "property": "effective masses", "method": {"name": "r²SCAN+rVV10 without spin–orbit coupling or phonons, as the bare bands' conductivity masses, averaged over each edge's carriers at 300 K", "program": "The DFT code and BoltzTraP2 26.3.1", "known_error": "Without spin–orbit coupling, masses in compounds of Tl, Pb, Bi, Po or At can be far off, and in our tests on two lead chalcogenides were about four times the measured ones or more."}, "notes": ["A carrier's mass is the harmonic mean over directions.", "The distance to the next band is the least at one k-point, among the states within 0.1 eV of the edge.", "Spin–orbit coupling on its heavy atoms can change the masses markedly.", "Values are capped at 50 mₑ. A heavier mass is only rough, and the interpolation's noise can make it far too light.", "Coordinates of k are in the reciprocal axes of the conventional cell.", "The remaining notes are on the crystal's structure and ground state.", "Without spin–orbit coupling, the gap in r²SCAN+rVV10 of a halide of Tl or Pb is typically about 10% too narrow.", "With spin–orbit coupling a gap in r²SCAN+rVV10 is usually too narrow, so it needn't be nearer the real one than the gap without."], "caution": "Some of these results are doubtful; see the notes after them.", "values": {"electron_mass_mₑ": 1.5, "electron_masses_by_direction_mₑ": {"in the ab plane": 1.3, "along c": 2.0}, "electron_density_of_states_mass_mₑ": 1.5, "effective_density_of_conduction_states_at_300_K_per_cm3": 4.5e+19, "conduction_bottom_at": "Γ", "distance_to_the_next_conduction_band_eV": 0.52, "hole_mass_mₑ": 2.5, "hole_masses_by_direction_mₑ": {"in the ab plane": 1.6, "along c": "over 50"}, "hole_density_of_states_mass_mₑ": 4.1, "effective_density_of_valence_states_at_300_K_per_cm3": 2.1e+20, "valence_top_at": "A", "distance_to_the_next_valence_band_eV": 0.38}, "structure": {"cell": {"a": 5.463, "c": 7.559}, "sites": [["Pb", "1a", 0, 0, 0], ["As", "2g", 0, 0.5, 0.265], ["F", "2g", 0, 0.5, 0.0258], ["F", "2g", 0, 0.5, 0.488], ["F", "8l", 0.2219, 0.2717, 0.2494]], "relaxed_in": "r²SCAN+rVV10", "starting_structure": "a calculated one, made by putting other elements into a structure from the Materials Project or the Crystallography Open Database and relaxing it with the learned potential PET-OMat"}, "ground_state": {"method": "r²SCAN+rVV10", "program": "dft", "energy_above_hull_meV_per_atom": 6, "magnetic_order": "none"}, "notes_on_the_results": {"notes": ["Holes, whose edge lies at A: 1.65 mₑ in the ab plane and 2700 along c, with a harmonic mean of 2.48. Their density-of-states mass, with all bands and valleys, is 4.07 mₑ. At the edge's own wavevector, the next band lies 0.64 eV lower. Among the states within 0.1 eV of the edge, that vertical distance falls to about 0.38 eV.", "With spin–orbit coupling the conduction bottom is at a point near k = (0.5, 0.46, 0), so the electrons' masses may differ from these."]}, "run_times": {"this_property": ["r²SCAN+rVV10 single point with band energies, 2 runs (15 atoms, 36 k-points): 11 s (bands at 1 k-point) and 26 s (bands at 39 k-points) on 4 vCPUs.", "r²SCAN+rVV10 single point with band energies, 4 runs (15 atoms, 36 k-points): from 8 s (bands at 140 k-points) to 18 s (bands at 320 k-points) on 16 vCPUs (AMD EPYC), summing to 55 s.", "BoltzTraP2, band interpolation and Boltzmann transport (15 atoms, 3 bands, 226 irreducible k-points): 5 s on 4 vCPUs (AMD EPYC).", "Together these used 17 vCPU-minutes."]}}